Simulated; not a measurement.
{"formula": "CrRhAl5", "space_group": "P4/mmm", "property": "optical response and colour of a metal", "method": {"name": "r²SCAN", "program": "dft", "known_error": "In our tests on 21 metals, its reflectance near 633 nm missed the measured one by 4 percentage points in the median, but by 19 to 28 in copper, TiN and AuAl₂, and in an earlier test by 38 in VN."}, "notes": ["The spectrum is that of independent particles, without local fields or spin–orbit coupling. The free electrons' damping isn't calculated, but taken as 0.1 eV. The transitions between bands are smeared by 0.1 eV, and their lifetimes, which would smooth peaks and dips, are left out.", "A reflectance is a flat surface's at normal incidence, and the colour is that of its mirror reflection in daylight. They and ε are means over polarisations. The film is free-standing and has that mean ε, and the sunlight is AM1.5G. The sphere is far smaller than the wavelength, and a value for a range is a mean over photon energy.", "These are the figures of the magnetic order that is given, and can change much with that order. The plasma energy and colour can be far off if the moments are false.", "The lowest plasmon is taken as the first energy at which ε₁ rises through zero with an ε₂ under 2, or under 5 if that zero is sharp. The strongest peak of energy loss can lie far higher. Over 8 eV ε₁ often grazes zero, so the plasmon can be many eV wide, and another zero could have counted. Its energy hasn't been tested against measurement.", "The remaining notes are on the crystal's structure and ground state.", "r²SCAN puts the magnetic metals Cr, Fe and Co too low in energy beside many of their compounds, so one that has been made can seem unstable, most of all where that element is among its competing phases.", "r²SCAN can give a metal moments that are too large, or that the real one lacks, and can choose the wrong order."], "values": {"unscreened_plasma_energy_of_free_electrons_eV": 5.02, "least_unscreened_plasma_energy_over_polarisations_eV": 4.05, "polarisation_of_plasmon_and_onset": "across c", "lowest_plasmon_eV": 17.18, "interband_onset_eV": null, "reflectance_percent": {"450 nm": 48, "550 nm": 53, "633 nm": 52, "650 nm": 52}, "permittivity_at_633_nm": {"ε1": 2.1, "ε2": 20}, "interband_ε2": {"0.5 eV": 25, "0.75 eV": 32, "1 eV": 25, "1.25 eV": 21, "1.5 eV": 23, "2 eV": 20, "3 eV": 14, "5 eV": 9.8}, "colour_CIELAB": {"L*": 77, "a*": -1, "b*": 4, "C*": 4}, "sunlight_absorbed_by_an_opaque_piece_percent": 43, "daylight_through_a_10_nm_film_percent": 24, "width_of_hyperbolic_range_eV": 0.0, "absorption_of_a_small_sphere_in_water_um2_per_um3": {"400 to 700 nm": 15, "700 to 1350 nm": 6.1}, "mean_interband_ε2_from_800_to_2500_nm": 25}, "structure": {"cell": {"a": 4.148, "c": 6.389}, "sites": [["Cr", "1a", 0, 0, 0], ["Rh", "1b", 0, 0, 0.5], ["Al", "1c", 0.5, 0.5, 0], ["Al", "4i", 0, 0.5, 0.2841]], "relaxed_in": "r²SCAN", "starting_structure": "a calculated one from the Alexandria database"}, "ground_state": {"method": "r²SCAN", "program": "dft", "energy_above_hull_meV_per_atom": 66, "magnetic_order": "ferromagnetic"}, "notes_on_the_results": {"notes": ["The free electrons' plasma energy is 5.02 eV (5.4 across c and 4.0 along c). The plasmon is given for light polarised across c, where the crystal conducts best. That polarisation's ε₁ first rises through zero at 1.43 eV, but with an ε₂ of 20 that is too damped to count as a plasmon. The lowest zero that is sharp, or has little loss, is the plasmon at 17.18 eV.", "Up to 8 eV, the mean ε₂ of the transitions between bands has a local peak of 32 at 0.8 eV. For light polarised across c, the ε₂ of the transitions between bands is already over 1 at 0.3 eV, the lowest energy that is looked at, so no onset is given. A clear window, in which it stays under 1 just above the plasmon, is looked for only where the plasmon lies under 5 eV.", "At 633 nm, depending on the polarisation, it reflects 53% across c and 50% along c, a contrast of 2 points by the unrounded values.", "The absorption of a small sphere of it in water has no strong, clear peak between 0.5 and 5 eV, but rises to 54 μm² per μm³ by 5 eV. The sphere's plasmon needs ε₁ near −3.5 and a small ε₂.", "From 3.67 eV to 4.51 eV, ε₁ is negative for one polarisation and positive for another, and that is the widest of several such stretches. But to count as hyperbolic it has to be larger in size than ε₂ in both, and no such range is 0.05 eV wide. Within that stretch it comes nearest at 4.24 eV, where ε is −3.0 + 13i across c and 1.6 + 13i along c."]}, "run_times": {"this_property": ["r²SCAN single point with independent-particle optics (7 atoms, 784 k-points, 196-point k-mesh for the optics, 70 bands, k·p interpolation between the k-points, spin-polarised): 62 s on 4 vCPUs (Intel Xeon)."]}}